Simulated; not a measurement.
{"formula": "BaSc2Sb2", "space_group": "I4/mmm", "property": "plasma frequency and Fermi velocity", "method": {"name": "r²SCAN+rVV10", "program": "The DFT code and BoltzTraP2 26.3.1", "known_error": "In our tests on 28 metals, its plasma frequencies missed the measured ones by 13% in the median and were mostly too high, most of all in the magnets Fe and FeSn, at 1.7 and 2.6 times the measured."}, "notes": ["BoltzTraP2 interpolated the bands from 153 irreducible k-points. The sums over the Fermi surface are at 300 K, without spin–orbit coupling. The plasma frequency is Drude's, unscreened. All electrons are taken to have one mean free path λ, which isn't calculated. Correlations that make electrons heavier are left out.", "These are the figures of the magnetic order that is given, and can change much with that order.", "The remaining notes are on the crystal's structure and ground state.", "r²SCAN+rVV10 can give a metal moments that are too large, or that the real one lacks, and can choose the wrong order."], "caution": "The crystal's structure or ground state is in some doubt; see the notes after the results.", "values": {"plasma_frequency_eV": 2.44, "rms_fermi_velocity_1e5_m_per_s": 3.68, "resistivity_times_mean_free_path_1e-16_ohm_m2": 32.4, "lowest_plasma_frequency_eV": 2.23, "highest_plasma_frequency_eV": 2.79, "resistivity_times_mean_free_path_along_best_axis_1e-16_ohm_m2": 29.8, "resistivity_times_mean_free_path_along_worst_axis_1e-16_ohm_m2": 33.9, "spin_polarisation_of_current_percent": 69}, "structure": {"cell": {"a": 4.631, "c": 14.446}, "sites": [["Ba", "2a", 0, 0, 0], ["Sc", "4d", 0, 0.5, 0.25], ["Sb", "4e", 0, 0, 0.3726]], "relaxed_in": "r²SCAN+rVV10", "starting_structure": "a calculated one from the Alexandria database"}, "ground_state": {"method": "r²SCAN+rVV10", "program": "dft", "energy_above_hull_meV_per_atom": 67, "magnetic_order": "ferromagnetic", "kind_of_order_is_decided_in_this_method": false}, "notes_on_the_results": {"notes": ["The plasma frequency is 2.23 eV in the ab plane and 2.79 along c, with a root mean square of 2.44.", "The resistivity times λ is 33.9 × 10⁻¹⁶ Ω m² in the ab plane and 29.8 along c, with a harmonic mean of 32.4.", "The mean plasma frequency is 2.24 eV for the majority spin and 0.96 eV for the minority spin, which add in squares. In these sums the two spins have 0.38 and 0.14 states per eV and atom, with root-mean-square velocities of 3.94 and 2.83 × 10⁵ m/s. With one relaxation time, the current's spin polarisation is 69%, in favour of the majority spin.", "The remaining notes are on the crystal's structure and ground state.", "The magnetic order is undecided, since the lowest states are too close to rank with confidence."]}, "run_times": {"this_property": ["r²SCAN+rVV10 single point with band energies, 3 runs (5 atoms, 576 k-points, spin-polarised): from 12 s (bands at 153 k-points) to 14 s (bands at 320 k-points) on 16 vCPUs (AMD EPYC), summing to 40 s.", "BoltzTraP2, band interpolation and Boltzmann transport, 2 runs (5 atoms, 6 bands): 3 s (60 irreducible k-points) and 3 s (153 irreducible k-points) on 4 vCPUs (Intel Xeon).", "Together these used 11 vCPU-minutes."]}}